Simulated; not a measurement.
{"material": "amorphous Si₈₄B₁₆ oxynitride with 83% N", "family": "silicate glasses and oxynitrides", "design": {"base": "Si", "second": "B", "second_percent": 16, "third": null, "third_percent": 0, "fourth": null, "fourth_percent": 0, "nitrogen": 83}, "nominal_atomic_percent": {"B": 6.79, "N": 47.78, "O": 9.79, "Si": 35.64}, "method": "One cell of this glass, which learned potentials quenched from the melt and DFT then relaxed. One cell's values scatter about the glass's. Springs kept the hot anions from pairing. So fast a quench leaves more disorder than a real glass has, and the composition may really crystallise or unmix. VASP then calculated the cells in r²SCAN+rVV10 at one k-point, without spin. A cell counts as relaxed if no force is over 0.15 eV/Å. A learned potential proposes how the ions follow a strain or a field, and directions in which it slides are pinned. That can leave one cell's modulus a fifth too high. The moduli are Voigt's averages, an upper bound. Neighbours are counted within 1.32 times the cation's usual distance to its three nearest anions, and their means are over the cations. The mean bond length averages each kind of bond's median. The formation energy is from the elements' crystals and molecules, whose runs had their own cutoff and k-meshes, with no correction. The electrons' responses are plain r²SCAN's. The spectrum is of independent electrons on a finer mesh, with the empty bands raised by HSE06's shift. Tauc's line is fitted where α is 30,000 to 200,000 per cm, and no gap is given where it ends well below the cells' lowest transitions. The index is at 633 nm, from ε∞ in a finite field, with that spectrum's dispersion.", "check_against_measurements": {"summary": "Against measurements on dense films and bulk glasses of oxides and oxynitrides, this method's mean error, and its root-mean-square error in a change, were: density 1% low and 5% (45 cases); Young's modulus 18% low and 21% (29 cases); index 1% high and 3% (34 cases); dielectric constant κ 3% low and 37% (76 cases); Tauc gap 13% low and 23% (31 cases, and 1 with no value). Over amorphous materials of all sorts, they were 1% high and 2% for 50 bond lengths, and 1% high and 13% for 53 coordination numbers. No formation energy or thermal conductivity was compared.", "properties": {"density": {"bar": "met", "least_change_taken_as_resolved": "12%"}, "Young's modulus": {"bar": "missed, with an error in a change of 21% (23% among films), against a bar of 11% and 64% for predicting no change", "least_change_taken_as_resolved": "26%"}, "refractive index": {"bar": "missed, with an error in a change of 4.1% among films, against a bar of 3.5% and 19% for predicting no change", "least_change_taken_as_resolved": "7%"}, "dielectric constant κ": {"bar": "missed, with an error in a change of 37% (45% among films), against a bar of 15% and 90% for predicting no change", "least_change_taken_as_resolved": "45%"}, "Tauc gap": {"bar": "missed, with an error in a change of 23%, against a bar of 9% and 39% for predicting no change", "least_change_taken_as_resolved": "26%"}, "mean bond length": {"bar": "missed, with an error in a change of 2.7% among films, against a bar of 2% and 22% for predicting no change", "least_change_taken_as_resolved": "4%"}, "mean coordination number": {"bar": "missed, with an error in a change of 13% (15% among films), against a bar of 10% and 69% for predicting no change", "least_change_taken_as_resolved": "17%"}}}, "caution": "Some of these results are doubtful; see the notes after them.", "atoms_in_the_cell": {"B": 7, "N": 47, "O": 10, "Si": 35}, "density_g_per_cm3": 2.876, "youngs_modulus_gpa": 218.185, "mean_coordination": 3.905, "mean_bond_length_angstrom": 1.695, "formation_energy_ev_per_atom": -1.295, "static_dielectric_constant": 7.842, "refractive_index": 1.962, "tauc_gap_ev": 4.241, "bulk_modulus_gpa": 146.508, "shear_modulus_gpa": 87.149, "electronic_dielectric_constant": 3.741, "hse06_gap_between_levels_at_gamma_ev": 3.501, "failures": [], "structure_from_the_learned_potential": {"cubic_cell_side_angstrom": 10.279, "positions_angstrom": {"B": [[9.746, 5.503, 1.683], [1.435, 2.128, 9.863], [9.455, 4.874, 6.924], [5.229, 6.539, 1.795], [2.843, 7.04, 5.588], [1.625, 7.6, 9.644], [6.714, 9.604, 3.89]], "N": [[4.377, 6.599, 0.6], [2.324, 2.47, 0.701], [4.718, 9.049, 1.251], [5.574, 5.165, 7.434], [4.767, 6.946, 3.101], [3.971, 9.768, 3.762], [4.11, 3.909, 5.946], [6.494, 0.561, 10.14], [2.149, 7.832, 2.688], [7.589, 5.559, 9.392], [8.764, 0.058, 9.061], [3.765, 0.873, 9.587], [4.918, 2.602, 8.469], [4.148, 6.949, 6.178], [7.782, 8.283, 10.205], [10.252, 5.08, 5.773], [9.363, 8.931, 5.42], [7.033, 7.46, 6.949], [2.929, 2.202, 3.475], [0.322, 8.306, 9.516], [8.083, 4.841, 6.73], [2.305, 0.034, 1.765], [6.569, 2.81, 6.139], [1.774, 3.098, 8.804], [8.476, 3.868, 3.912], [0.21, 5.632, 2.969], [6.641, 6.305, 1.847], [6.671, 8.285, 4.383], [9.865, 9.301, 1.867], [6.375, 0.378, 4.887], [2.561, 4.926, 2.027], [6.49, 0.387, 7.715], [1.841, 6.082, 9.748], [2.377, 5.88, 4.745], [1.681, 2.992, 5.47], [0.576, 2.761, 2.852], [8.937, 1.191, 3.619], [9.258, 6.644, 1.019], [2.724, 8.534, 9.768], [0.9, 0.226, 4.626], [6.089, 5.262, 4.662], [1.063, 0.732, 9.703], [5.465, 8.406, 8.82], [8.291, 6.546, 4.374], [9.302, 4.22, 1.122], [8.639, 1.635, 1.265], [7.066, 9.89, 2.478]], "O": [[4.589, 9.308, 6.476], [3.913, 4.238, 10.034], [2.047, 5.213, 7.258], [3.918, 1.279, 5.748], [8.209, 2.841, 9.22], [0.761, 9.832, 7.31], [1.961, 8.097, 5.754], [8.699, 1.134, 6.242], [4.912, 1.308, 1.957], [9.96, 4.735, 8.367]], "Si": [[3.558, 0.784, 2.681], [7.115, 9.425, 9.026], [0.79, 9.172, 5.848], [7.606, 6.642, 0.478], [1.403, 4.764, 8.658], [6.58, 6.649, 3.638], [4.877, 5.444, 5.844], [7.977, 7.824, 5.437], [8.138, 1.382, 9.957], [8.707, 4.299, 9.747], [3.35, 2.665, 5.183], [9.142, 2.837, 2.52], [8.647, 0.251, 2.271], [3.924, 8.356, 2.731], [3.483, 2.731, 9.539], [9.409, 5.316, 4.249], [0.115, 9.917, 8.804], [9.442, 8.23, 0.498], [4.388, 8.121, 10.114], [1.621, 4.7, 5.777], [2.064, 3.267, 2.125], [7.049, 1.177, 6.287], [5.284, 8.006, 7.12], [5.304, 0.999, 8.82], [2.514, 10.227, 10.27], [4.739, 10.255, 5.215], [1.847, 6.113, 3.116], [3.159, 5.457, 0.471], [5.346, 3.497, 7.154], [5.837, 0.057, 1.401], [9.344, 0.358, 4.973], [7.31, 4.114, 5.214], [7.093, 5.824, 7.726], [1.186, 9.261, 2.496], [1.22, 1.936, 4.181]]}}, "structure_relaxed_by_dft": {"cubic_cell_side_angstrom": 10.272, "positions_angstrom": {"B": [[9.738, 5.463, 1.671], [1.418, 2.117, 9.862], [9.45, 4.874, 6.912], [5.228, 6.516, 1.801], [2.848, 7.089, 5.557], [1.621, 7.577, 9.646], [6.711, 9.619, 3.891]], "N": [[4.375, 6.589, 0.61], [2.319, 2.443, 0.707], [4.712, 9.043, 1.239], [5.567, 5.19, 7.419], [4.785, 6.954, 3.101], [3.961, 9.758, 3.752], [4.117, 3.928, 5.928], [6.481, 0.553, 10.128], [2.169, 7.776, 2.616], [7.572, 5.526, 9.374], [8.748, 0.024, 9.063], [3.769, 0.881, 9.56], [4.901, 2.61, 8.448], [4.148, 6.964, 6.159], [7.754, 8.236, 10.188], [10.257, 5.104, 5.776], [9.364, 8.958, 5.42], [7.041, 7.474, 6.946], [2.92, 2.198, 3.484], [0.316, 8.279, 9.54], [8.081, 4.839, 6.721], [2.303, 0.005, 1.738], [6.555, 2.824, 6.139], [1.763, 3.1, 8.81], [8.472, 3.867, 3.91], [0.217, 5.61, 2.954], [6.636, 6.253, 1.855], [6.683, 8.292, 4.363], [9.841, 9.256, 1.859], [6.36, 0.392, 4.884], [2.588, 4.89, 2.046], [6.478, 0.391, 7.711], [1.836, 6.064, 9.77], [2.373, 5.918, 4.745], [1.698, 3.045, 5.483], [0.574, 2.744, 2.866], [8.916, 1.181, 3.617], [9.229, 6.603, 1.023], [2.719, 8.52, 9.749], [0.861, 0.365, 4.792], [6.098, 5.268, 4.653], [1.054, 0.727, 9.688], [5.454, 8.401, 8.809], [8.305, 6.558, 4.373], [9.299, 4.18, 1.111], [8.649, 1.605, 1.253], [7.043, 9.906, 2.474]], "O": [[4.586, 9.314, 6.476], [3.94, 4.217, 10.049], [2.057, 5.244, 7.279], [3.918, 1.294, 5.749], [8.208, 2.817, 9.202], [0.786, 9.738, 7.362], [1.983, 8.163, 5.674], [8.673, 1.171, 6.257], [4.883, 1.312, 1.948], [9.947, 4.734, 8.37]], "Si": [[3.526, 0.782, 2.674], [7.094, 9.391, 9.019], [0.799, 9.222, 5.849], [7.579, 6.593, 0.475], [1.399, 4.761, 8.664], [6.588, 6.645, 3.634], [4.872, 5.461, 5.818], [7.985, 7.845, 5.428], [8.131, 1.361, 9.945], [8.704, 4.277, 9.73], [3.35, 2.681, 5.183], [9.134, 2.801, 2.534], [8.633, 0.232, 2.274], [3.935, 8.349, 2.714], [3.474, 2.728, 9.529], [9.414, 5.321, 4.247], [0.108, 9.883, 8.823], [9.4, 8.184, 0.495], [4.379, 8.106, 10.102], [1.638, 4.741, 5.79], [2.057, 3.236, 2.131], [7.027, 1.191, 6.283], [5.285, 8.005, 7.108], [5.308, 1.013, 8.806], [2.521, 10.222, 10.229], [4.723, 10.256, 5.207], [1.855, 6.079, 3.107], [3.166, 5.434, 0.488], [5.337, 3.52, 7.15], [5.819, 0.067, 1.399], [9.346, 0.4, 5.001], [7.304, 4.111, 5.211], [7.092, 5.83, 7.713], [1.203, 9.144, 2.304], [1.21, 1.971, 4.233]]}}, "notes_on_the_results": {"known_limit": "Over the 6 cells of amorphous Si₈₄B₁₆ oxynitride with 83% N, 3 of the 40 B atoms have only two neighbours. The learned potential's fast quench often leaves such atoms, so boron's coordination here, and the properties that depend on it, needn't be a real glass's."}, "run_times": ["melt and quench on the learned potential PET-MAD-S 1.6 (with VASP's single points, to correct its pressure), 6 runs (97 to 101 atoms): 5,045 to 7,434 s each on 4 vCPUs (AMD EPYC, Intel Xeon).", "r²SCAN+rVV10 relaxation in VASP, 6 runs (97 to 101 atoms): 159 to 743 s each on 16 vCPUs (AMD EPYC, Intel Xeon).", "r²SCAN response to a field in VASP, 4 runs (97 to 101 atoms): 464 to 848 s each on 16 vCPUs (AMD EPYC, Intel Xeon).", "r²SCAN+rVV10 force constants in VASP, 4 runs (97 to 101 atoms): 328 to 3,524 s each on 16 vCPUs (AMD EPYC, Intel Xeon).", "r²SCAN+rVV10 elastic constants in VASP, 6 runs (97 to 101 atoms): 611 to 1,071 s each on 16 vCPUs (AMD EPYC).", "HSE06 levels in VASP, 4 runs (97 to 101 atoms): 94 to 154 s each on 16 vCPUs (AMD EPYC).", "r²SCAN optical spectrum in VASP, 4 runs (97 to 101 atoms): 221 to 496 s each on 16 vCPUs (AMD EPYC, Intel Xeon)."]}